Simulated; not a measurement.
{"formula": "Mg3CrH8", "space_group": "P2_12_12_1", "property": "effective masses", "method": {"name": "r²SCAN without spin–orbit coupling or phonons, as the bare bands' conductivity masses, averaged over each edge's carriers at 300 K", "program": "The DFT code and BoltzTraP2 26.3.1"}, "notes": ["A carrier's mass is the harmonic mean over directions.", "The distance to the next band is the least at one k-point, among the states within 0.1 eV of the edge.", "Coordinates of k are in the reciprocal axes of the conventional cell.", "The remaining notes are on the crystal's structure and ground state.", "The gap in r²SCAN is typically 20 to 30% too narrow, by our tests."], "caution": "Some of these results are doubtful; see the notes after them.", "structure": {"cell": {"a": 4.754, "b": 8.504, "c": 9.53}, "sites": [["Mg", "4a", 0.1761, 0.1166, 0.0425], ["Mg", "4a", 0.2524, 0.4225, 0.1954], ["Mg", "4a", 0.2547, 0.7632, 0.1121], ["Cr", "4a", 0.2385, 0.096, 0.3264], ["H", "4a", 0.0011, 0.4247, 0.56], ["H", "4a", 0.0242, 0.0885, 0.4627], ["H", "4a", 0.0459, 0.6189, 0.2749], ["H", "4a", 0.0498, 0.792, 0.7329], ["H", "4a", 0.1134, 0.0118, 0.6981], ["H", "4a", 0.1622, 0.9078, 0.3508], ["H", "4a", 0.1891, 0.2813, 0.3788], ["H", "4a", 0.2116, 0.6753, 0.5122]], "relaxed_in": "r²SCAN", "starting_structure": "a calculated one from the Open Quantum Materials Database"}, "values": {"electron_mass_mₑ": 3.3, "electron_masses_by_direction_mₑ": {"along c": 2.3, "along b": 4.1, "along a": 4.4}, "electron_density_of_states_mass_mₑ": 6.4, "effective_density_of_conduction_states_at_300_K_per_cm3": 4.1e+20, "conduction_bottom_at": "near k = (0, 0.42, 0)", "distance_to_the_next_conduction_band_eV": 0.0, "hole_mass_mₑ": 4.4, "hole_masses_by_direction_mₑ": {"along a": 2.5, "along c": 5.2, "along b": 12}, "hole_density_of_states_mass_mₑ": 10, "effective_density_of_valence_states_at_300_K_per_cm3": 8.2e+20, "valence_top_at": "zone-boundary point k = (0.5, 0, 0)", "distance_to_the_next_valence_band_eV": 0.0}, "ground_state": {"method": "r²SCAN", "program": "dft", "energy_above_hull_meV_per_atom": 0, "magnetic_order": "none"}, "notes_on_the_results": {"notes": ["Two bands meet at the valence top, to within 5 meV."], "on_the_method": {"known_error": "We have no test on bands as narrow as its electrons' and holes', whose masses depend strongly on the functional, and whose real carriers often hop as small polarons."}}, "run_times": {"this_property": ["r²SCAN single point with band energies, 6 runs (48 atoms, 24 k-points): from 14 s (bands at 36 k-points) to 97 s (bands at 320 k-points) on 16 vCPUs, summing to 5.5 min.", "r²SCAN single point with band energies (48 atoms, 24 k-points, bands at 2 k-points): 30 s on 4 vCPUs (Intel Xeon).", "BoltzTraP2, band interpolation and Boltzmann transport (48 atoms, 12 bands, 595 irreducible k-points): 14 s on 4 vCPUs (AMD EPYC).", "Together these used 90 vCPU-minutes."]}}